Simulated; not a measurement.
{"material": "amorphous Si₄₃N₃₁H₂₆ at 2.495 g/cm³", "nominal_atomic_percent": {"H": 26.0, "N": 31.0, "Si": 43.0}, "how_its_cells_were_made": "Learned potentials (NEPs) cooled 6 melts of about 123 atoms (starting temperature 3400 to 3800 K) at 7.4 to 120 K/ps, at the stated density. Of several coolings of each, the amorphous one of lowest energy was annealed by the learned potential PET-MAD. The amorphous ones were 5 from NEP89 and 1 from the NEP fitted to PBEsol. VASP, in r²SCAN+rVV10 without spin, then relaxed each glass's atoms at 0 K. Springs hindered gas molecules from forming while it was hot. The density is an input. So fast a quench leaves far more dangling bonds than a real film has, and the composition may really crystallise or unmix.", "cell": "Number 5 of 6. One cell's values scatter about the glass's.", "atoms_in_the_cell": {"H": 32, "N": 38, "Si": 53}, "structure": {"method": "A learned potential's quench, last relaxed in r²SCAN+rVV10 by our DFT code.", "cubic_cell_side_angstrom": 11.097, "positions_angstrom": {"H": [[0.66, 10.64, 4.33], [1.97, 7.91, 8.67], [0.99, 1.81, 7.6], [0.04, 5.42, 9.92], [3.08, 2.19, 8.76], [7.99, 8.23, 5.17], [7.65, 3.25, 4.11], [5.42, 9.89, 2.91], [2.34, 0.26, 5.63], [6.4, 0.66, 6.89], [1.41, 8.85, 4.94], [10.23, 9.04, 4.45], [4.91, 2.52, 10.34], [4.94, 4.04, 8.72], [7.99, 9.42, 8.97], [5.1, 6.5, 4.61], [2.21, 7.09, 5.7], [6.87, 0.61, 8.73], [6.14, 0.73, 1.49], [0.3, 3.49, 9.06], [1.53, 3.82, 6.89], [1.08, 8.61, 2.99], [2.21, 1.49, 10.11], [10.24, 3.15, 6.15], [9.2, 8.37, 8.09], [8.83, 3.43, 10.69], [5.02, 7.73, 2.01], [3.84, 1.09, 0.68], [2.47, 3.78, 8.2], [2.15, 5.7, 9.71], [5.11, 1.16, 5.37], [7.97, 2.18, 5.86]], "N": [[3.99, 0.8, 3.32], [5.49, 3.1, 2.73], [2.88, 5.55, 3.95], [7.86, 7.29, 0.98], [6.77, 4.73, 0.83], [10.63, 4.62, 3.99], [1.39, 4.37, 6.03], [3.39, 9.75, 1.51], [9.57, 0.68, 3.43], [3.16, 5.57, 9.73], [6.32, 9.58, 0.3], [10.7, 7.42, 0.88], [3.85, 3.17, 5.07], [1.18, 5.23, 1.71], [8.3, 10.56, 5.6], [10.85, 6.85, 5.68], [6.82, 0.76, 3.66], [3.36, 9.34, 6.94], [3.88, 5.35, 6.78], [3.77, 9.11, 9.89], [0.76, 2.05, 4.4], [8.17, 2.47, 1.81], [10.13, 0.76, 0.62], [1.33, 7.63, 2.98], [7.9, 9.4, 2.82], [2.49, 7.35, 0.47], [9.27, 6.98, 3.32], [1.21, 1.29, 10.18], [10.98, 2.78, 2.0], [3.67, 8.45, 4.14], [0.99, 9.73, 0.07], [9.46, 5.0, 1.46], [9.11, 9.53, 0.08], [5.56, 9.95, 5.28], [5.38, 7.0, 10.79], [1.57, 0.69, 1.88], [2.67, 3.11, 2.63], [4.05, 5.23, 1.42]], "Si": [[5.44, 8.68, 10.2], [7.54, 3.04, 8.77], [4.9, 2.41, 6.24], [10.34, 5.73, 8.69], [6.78, 10.39, 6.46], [2.61, 9.03, 0.11], [8.01, 5.38, 9.14], [4.75, 6.85, 7.08], [7.02, 6.64, 7.47], [0.16, 3.5, 5.12], [6.93, 6.22, 11.05], [3.36, 8.31, 8.35], [10.62, 8.74, 10.88], [4.32, 8.86, 2.62], [10.54, 8.1, 8.68], [1.14, 6.92, 1.44], [3.25, 0.33, 1.81], [8.2, 10.82, 3.85], [9.78, 5.99, 4.64], [0.24, 9.85, 7.39], [0.69, 0.34, 0.4], [2.69, 4.8, 2.39], [0.27, 2.02, 8.92], [7.11, 3.23, 6.49], [1.27, 2.13, 2.73], [2.43, 7.23, 4.22], [0.74, 6.09, 6.97], [4.03, 2.54, 3.48], [0.06, 8.55, 5.48], [2.44, 10.8, 7.01], [6.83, 8.87, 8.25], [9.14, 1.27, 8.64], [9.68, 1.65, 1.98], [10.84, 4.43, 2.28], [6.58, 0.25, 0.18], [7.78, 9.02, 1.06], [6.31, 6.13, 3.86], [8.28, 3.9, 0.87], [3.95, 1.22, 8.09], [9.62, 0.16, 6.59], [7.69, 5.36, 5.61], [3.64, 4.65, 8.38], [9.33, 6.69, 1.63], [3.82, 6.27, 0.04], [5.82, 1.55, 9.56], [4.39, 8.74, 5.7], [5.59, 4.73, 2.08], [7.03, 2.39, 3.1], [8.87, 0.1, 10.72], [7.84, 7.89, 3.73], [5.34, 0.06, 4.08], [3.07, 4.66, 5.42], [10.85, 0.67, 4.64]]}}, "density": {"method": "It's an input.", "g_per_cm3": 2.5}, "pressure": {"method": "The static pressure at that density, in r²SCAN+rVV10 by our DFT code.", "known_error": "It was within 1.5 GPa of VASP's in 19 films. It depends on the quench, and isn't a prediction of a deposited film's stress.", "gpa": 3.0}, "thermal_conductivity": {"method": "Calculated by the harmonic theory of Allen and Feldman, in r²SCAN+rVV10 without spin, by our plane-wave PAW DFT code. That relaxed the cell's atoms again at its volume, to 0.003 eV/Å, and found its force constants by perturbation theory, at 500 eV and the k-point (¼, ¼, ¼). They were interpolated to 4×4×4 wavevectors, with the long-ranged forces of the Born charges. A mode's diffusivity sums its couplings to the others by the heat flux, and we gave that sum's delta function a Gaussian's standard deviation of 1.6 meV, which is four spacings of the lower half of the modes. The modes have Bose–Einstein statistics, and the structure is frozen at every temperature. Anharmonicity, the long free paths of sound waves, any electrons' heat and a film's interfaces are left out.", "known_error": "It failed its check, and can read far too low. For 17 films of silicon nitride, silicon and carbon at room temperature, it gave a median 0.7 of the measured value, and 0.4 to 1.0 for eight in ten. It told them apart no better than one constant does. Hydrogenated silicon came out at a third of the measured value, and a bulk diamond-like carbon at under a tenth. Three carbon films read 0.8 to 1.5 at room temperature, and 0.4 to 0.9 at 100 K.", "cautions": ["Some of these results are doubtful; see the notes after them."], "at_300_k_w_per_m_k": 0.937, "along_x_y_and_z_at_300_k_w_per_m_k": [1.01, 1.02, 0.778], "by_temperature_w_per_m_k": {"100 K": 0.412, "150 K": 0.612, "200 K": 0.756, "250 K": 0.86, "300 K": 0.937, "400 K": 1.04, "500 K": 1.1, "600 K": 1.14}, "notes_on_the_results": {"cautions": ["In this cell, halving or doubling the Gaussian changes the value at 100 K by 14%."]}}, "dielectric_response": {"method": "Perturbation theory in r²SCAN+rVV10 by our DFT code, on a shifted 2×2×2 mesh, with the ions' part from the harmonic modes at Γ. One soft mode can dominate that part in a cell.", "known_error": "These weren't checked against measurements, and defect levels in a quenched cell's gap can inflate them. In 16 cells the electronic constant was a median 7% above that of a method in VASP, and the static one 11%.", "electronic_dielectric_constant": 5.88, "static_dielectric_constant": 9.43, "mean_born_charges_e": {"H": -0.46, "N": -2.72, "Si": 2.23}}, "run_times": ["r²SCAN+rVV10 relaxation, perturbation theory with a field and Allen–Feldman sums in our DFT code (123 atoms): 924 s on 16 vCPUs (AMD EPYC)."]}